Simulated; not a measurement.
{"formula": "CaSb2P", "space_group": "P4mm", "property": "orbital make-up of the electronic states", "method": {"name": "r²SCAN+rVV10, with Löwdin's projections of the states", "program": "our DFT code", "known_error": "In our tests on 61 crystals, our DFT code and VASP agreed within 0.05 eV on a centre and 1 point on a share nine times in ten, but another choice of orbitals often changes a share by 10 to 60% of itself, and typically moves a centre by 0.1 eV, or by 0.3 for an early metal's d and 0.7 for a metal's p."}, "notes": ["Our DFT code projects the states on free atoms' orbitals, made orthogonal by Löwdin's method, and our own script averages over energy, so counts and shares are approximate.", "A shell's centre is the mean energy of the middle 80% of its filled states, over all its element's atoms, and its marks are the means around their 10% and 90% points. Its count includes its share of the bonds, so a formally empty shell has one too.", "Energies are from the Fermi level, and states are counted down to −17 eV. A shell may have gaps between its marks, so its centre is a mean and needn't be a level. Weight in a distant band can pull a mark far out, and the centre too.", "Densities of states are of both spins, and are converged to about 5%, except beside narrow peaks and in dips. Those at the Fermi level are averaged over about 0.1 eV, so beside a steep edge they take in its tail.", "The rest of the states lies in shells that aren't named, such as most elements' outer s, or in no orbital, as between the atoms. Most metals' empty p shells aren't projected on, so their neighbours' counts and shares take in part of that weight.", "The empty d shell of Ca is projected on for the shares, and not for the counts.", "The d shell of Ca is wide enough to take in part of the neighbours' states, so its weight at the Fermi level can be too high.", "These states are calculated without spin–orbit coupling, which would split Sb 5p."], "structure": {"cell": {"a": 4.103, "c": 6.628}, "sites": [["Ca", "1a", 0, 0, 0], ["Sb", "1a", 0, 0, 0.4933], ["Sb", "1b", 0.5, 0.5, 0.636], ["P", "1b", 0.5, 0.5, 0.0056]], "relaxed_in": "r²SCAN+rVV10", "starting_structure": "a calculated one from the Alexandria database"}, "values": {"filled_shells": {"Sb 5s": {"electrons_per_atom": 1.7, "centre_eV": -9.22, "lower_mark_eV": -11.9, "upper_mark_eV": -4.5}, "Sb 5p": {"electrons_per_atom": 3.3, "centre_eV": null, "lower_mark_eV": null, "upper_mark_eV": -0.8}, "P 3p": {"electrons_per_atom": 4.3, "centre_eV": -1.82, "lower_mark_eV": -4.0, "upper_mark_eV": -0.5}}, "states_at_the_fermi_level_per_eV_per_atom": 0.34, "mean_states_per_eV_per_atom_in_ranges_from_the_fermi_level": {"−1.5 to 0 eV": 0.65, "−0.3 to 0 eV": 0.41, "0 to 0.3 eV": 0.23, "0 to 1.5 eV": 0.2}, "shares_at_the_fermi_level_percent": {"Sb 5p": 47, "P 3p": 36, "Sb 5s": 7, "Ca 3d": 5, "the rest": 4}, "states_at_the_fermi_level_per_eV_per_atom_of_its_element": {"Ca 3d": 0.073, "Sb 5s": 0.047, "Sb 5p": 0.32, "P 3p": 0.49}}, "ground_state": {"method": "r²SCAN+rVV10", "program": "our DFT code", "energy_above_hull_meV_per_atom": 96, "magnetic_order": "none"}, "notes_on_the_results": {"notes": ["Part of Sb 5p lies far down, among the s bands, which pull its lower mark down to −8.0 eV, and can pull its centre too, which comes out at −3.02 eV, so neither is given as a value.", "Within 1.5 eV of the Fermi level the density of states, per eV and atom and averaged over about 0.1 eV, is highest (1.08) at −1.05 eV. It stays above half of that from −2.18 to −0.68 eV, which reaches beyond those 1.5 eV. Within 1.5 eV of the Fermi level it is lowest (0.094) at +1.25 eV."]}, "run_times": {"this_property": ["Our DFT code, r²SCAN+rVV10 single point with density of states, 2 runs (4 atoms, 486 k-points, 2,560-point k-mesh for the density of states): 68 to 86 s each on 4 vCPUs (Intel Xeon).", "Of these, the runs added for the analysis of the shells (methods run: r²SCAN+rVV10) used 4.5 vCPU-minutes.", "Of these, the runs added for the analysis of the Fermi level (methods run: r²SCAN+rVV10) used 5.7 vCPU-minutes.", "A calculation may also rest on runs that weren't added for it."]}}